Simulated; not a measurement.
{"formula": "Nb2Se3", "space_group": "P2_1/m", "property": "orbital make-up of the electronic states", "method": {"name": "r²SCAN+rVV10, with Löwdin's projections of the states", "program": "our DFT code", "known_error": "In our tests on 61 crystals, our DFT code and VASP agreed within 0.05 eV on a centre and 1 point on a share nine times in ten, but another choice of orbitals often changes a share by 10 to 60% of itself, and typically moves a centre by 0.1 eV, or by 0.3 for an early metal's d and 0.7 for a metal's p."}, "notes": ["Our DFT code projects the states on free atoms' orbitals, made orthogonal by Löwdin's method, and our own script averages over energy, so counts and shares are approximate.", "A shell's centre is the mean energy of the middle 80% of its filled states, over all its element's atoms, and its marks are the means around their 10% and 90% points. Its count includes its share of the bonds, so a formally empty shell has one too.", "Energies are from the Fermi level, and states are counted down to −17 eV. A shell may have gaps between its marks, so its centre is a mean and needn't be a level. Weight in a distant band can pull a mark far out, and the centre too.", "Densities of states are of both spins, and are converged to about 5%, except beside narrow peaks and in dips. Those at the Fermi level are averaged over about 0.1 eV, so beside a steep edge they take in its tail.", "The rest of the states lies in shells that aren't named, such as most elements' outer s, or in no orbital, as between the atoms. Most metals' empty p shells aren't projected on, so their neighbours' counts and shares take in part of that weight.", "These states are calculated without spin–orbit coupling, which would split Se 4p.", "The remaining notes are on the crystal's structure and ground state.", "A crystal with this formula and space group has been made, but this one began from another, predicted structure, and needn't have the same arrangement of atoms."], "caution": "The crystal's structure or ground state is in some doubt; see the notes after the results.", "structure": {"cell": {"a": 7.589, "b": 3.413, "c": 8.839, "beta": 106.26}, "sites": [["Nb", "2e", 0.0323, 0.25, 0.3832], ["Nb", "2e", 0.6259, 0.25, 0.1277], ["Se", "2e", 0.0944, 0.25, 0.8507], ["Se", "2e", 0.6136, 0.25, 0.836], ["Se", "2e", 0.7278, 0.25, 0.4602]], "relaxed_in": "r²SCAN+rVV10", "starting_structure": "a calculated one from the Alexandria database"}, "values": {"filled_shells": {"Nb 4d": {"electrons_per_atom": 4.2, "centre_eV": -2.75, "lower_mark_eV": null, "upper_mark_eV": -0.5}, "Se 4p": {"electrons_per_atom": 4.3, "centre_eV": -3.6, "lower_mark_eV": -5.4, "upper_mark_eV": -1.7}}, "states_at_the_fermi_level_per_eV_per_atom": 0.35, "mean_states_per_eV_per_atom_in_ranges_from_the_fermi_level": {"−1.5 to 0 eV": 0.55, "−0.3 to 0 eV": 0.44, "0 to 0.3 eV": 0.34, "0 to 1.5 eV": 0.41}, "shares_at_the_fermi_level_percent": {"Nb 4d": 74, "Se 4p": 22, "the rest": 4}, "states_at_the_fermi_level_per_eV_per_atom_of_its_element": {"Nb 4d": 0.66, "Se 4p": 0.13}}, "ground_state": {"method": "r²SCAN+rVV10", "program": "our DFT code", "energy_above_hull_meV_per_atom": 81, "magnetic_order": "ferromagnetic", "kind_of_order_is_decided_in_this_method": false}, "notes_on_the_results": {"notes": ["Part of Nb 4d lies far down, among the s bands, which pull its lower mark down to −7.6 eV, so that isn't given as a value.", "Within 1.5 eV of the Fermi level the density of states, per eV and atom and averaged over about 0.1 eV, is highest (0.86) at −0.80 eV. It stays above half of that from −1.48 to −0.43 eV. Within 1.5 eV of the Fermi level it is lowest (0.17) at +0.65 eV.", "The remaining notes are on the crystal's structure and ground state.", "Another structure of this formula, a measured one (COD 2107255) in space group P2_1/m too but with its atoms arranged differently, lies 52 meV per atom below the crystal.", "The magnetic order is undecided, since the lowest states are too close to rank with confidence. DFT often gives a metal weak moments that the real one lacks, so this one's may not be real."]}, "run_times": {"this_property": ["Our DFT code, r²SCAN+rVV10 single point with density of states (10 atoms, 250 k-points, 1,368-point k-mesh for the density of states, spin-polarised): 87 s on 16 vCPUs (AMD EPYC)."]}}